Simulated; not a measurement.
{"film": "phosphosilicate glass with one P to eight Si", "guest": "Sc", "method": "Plane-wave PAW DFT in our DFT code, at Γ, in fixed periodic cells with one added atom of the guest. Many starts were proposed by a learned potential, and r²SCAN found every structure here, with a cutoff of 330 eV, coarse grids and a held total spin. Energies are single points at those structures, with a free spin and the program's search for lower electronic states, in r²SCAN, r²SCAN+rVV10 and PBEsol at 570 eV, and in HSE06 and DD-PBE0 at 510 eV. (The cutoffs are smooth, and the program's warnings quote their upper ends, 10% higher.) Another method may prefer another site, spin or path than r²SCAN's. DD-PBE0 is PBE0 with 1/ε∞ of exact exchange, here 0.46. A full shell with a wide gap was tested for a magnetic state only in r²SCAN. There is no spin–orbit coupling, and no thermal or zero-point term. A cell's highest filled and lowest empty Kohn–Sham levels are given where they lie at the guest, shifted for its images, which can put them outside the gap.", "cells": "The film is modelled by 5 periodic cells, with no surface, which were chosen from 12 for a low energy and a wide gap. Each was built from chosen groups, with no dangling bond, by Wooten, Winer and Weaire's bond switching on our own rough springs, at a chosen 2.2 g/cm³, so its chemistry is assumed, and a deposited film has more defects. The learned potential PET-MAD-S 1.6 then relaxed each, with or without a brief anneal, and kept whichever of 50 or more local disturbances lowered it, and r²SCAN+rVV10 relaxed it to zero stress. This record uses 3 of them.", "check_against_measurements": "We found no measured energy of solution or charge level to check these against. Ten ions' bonds in silica, two silicate glasses and As₂Se₃ were a mean of 3.7% from those in X-ray absorption, and mostly too long, which missed our mark of 3%. The measured ions have compensating charges nearby, which these lack, and six are in a glass of another composition.", "known_errors": "Cells scatter by a median 0.14 eV, and in 10 trials another seed's first search moved the stablest energy by a mean of 0.15 eV (each about 6% of a typical one), and at worst by 0.65 eV. In cells four times as large, 9 energies at charge +1 moved by a mean of 0.02 eV (about 1%), 16 at +2 by 0.10 eV (2%), and 10 at higher charges by 0.25 eV (5%), and at worst by 0.53 eV. About a tenth of charged sites have a potential that is centred away from the guest, and can be further off. VASP's r²SCAN, at the same structures, differed from 21 energies of solution by a mean of 0.04 eV (1.5%). A search twice as hard found a site over 0.1 eV lower for 16 of 81 charges, and ended that much higher for 3. Real films have rarer and deeper sites, and other defects, than a few small cells do, and their density may differ.", "film_alone": {"atoms_in_a_cell": {"Si": 32, "P": 4, "O": 74}, "density_g_per_cm3": 2.31, "r²SCAN_permittivity_at_Γ_as_a_median_of_three_cells": {"static": 4.0, "optical": 2.19}, "gap_at_Γ_eV": {"r²SCAN": 6.0, "r²SCAN+rVV10": 5.88, "PBEsol": 5.3, "HSE06": 7.1, "DD-PBE0": 10.04}}, "definitions": "An energy of solution is that of moving one atom from its own crystal (hcp Sc, relaxed in each semilocal method on a dense mesh), or from the vacuum, to the lowest site found in a cell. Any electrons go to or from the middle of that method's gap. A real contact sets another Fermi level, and each eV higher adds the charge × 1 eV, so a negative energy needn't mean that the metal dissolves. A charge is the whole cell's, and needn't be the guest's oxidation state. Its images are corrected by Kumagai and Oba's scheme. Charges from 0 to +3 were tried. A learned potential relaxed over 100 starts in a cell, in its voids and its bonds, and at each charge r²SCAN relaxed the lowest few and some others. In cell 2 r²SCAN also started from low sites found there for Y. The guest replaces no atom, so a slow reaction with the film could end lower. A charge has values only if r²SCAN leaves no loose electron, hole or spin in the film in at least half of the cells, though the film's own bonds may take up or give a pair of electrons. A level under 0 or over the gap lies in a band. Two of the film's atoms count as bonded up to 0.33 Å over their covalent radii's sum, unless both are Si, Ge, B or P and they share two or more N, O or C neighbours. A bond is listed as broken or made only if their distance also changes by over 0.5 Å, and a metal's contacts with metals, Si or Ge aren't listed.", "stablest_charge_at_mid-gap": {"r²SCAN": "+1", "r²SCAN+rVV10": "+1", "PBEsol": "+1", "HSE06": "+1", "DD-PBE0": "+1"}, "its_mean_energy_of_solution_eV": {"from_its_crystal": {"r²SCAN": -3.21, "r²SCAN+rVV10": -3.36, "PBEsol": -3.02}, "from_the_free_atom": {"r²SCAN": -7.22, "r²SCAN+rVV10": -7.55, "PBEsol": -7.55, "HSE06": -7.01, "DD-PBE0": -7.1}}, "references'_moments_μB": {"the_free_atom": 1.0, "an_atom_of_its_crystal": {"r²SCAN": 0.7, "r²SCAN+rVV10": 0.7, "PBEsol": 0.0}}, "mean_charge_levels_over_the_valence_edge_eV": {"r²SCAN": {"+3/+1": 1.34, "+1/0": 4.24}, "r²SCAN+rVV10": {"+3/+1": 1.34, "+1/0": 4.21}, "PBEsol": {"+3/+1": 1.06, "+1/0": 4.06}, "HSE06": {"+3/+1": 2.22, "+1/0": 5.29}, "DD-PBE0": {"+3/+1": 4.1, "+1/0": 7.18}}, "methods_agree_on": {"the_stablest_charge": true, "the_sign_from_its_crystal": true, "the_sign_from_the_free_atom": true}, "by_charge": {"0": {"mean_from_its_crystal_eV": {"r²SCAN": -1.97, "r²SCAN+rVV10": -2.09, "PBEsol": -1.6}, "mean_from_the_free_atom_eV": {"r²SCAN": -5.98, "r²SCAN+rVV10": -6.29, "PBEsol": -6.14, "HSE06": -5.27, "DD-PBE0": -4.94}, "r²SCAN_lowest_sites": {"cell 1": {"from_its_crystal_eV": -2.41, "film's_bonds_changed": {"broken": {"P–O": 2}}, "neighbours_Å": "O 1.91, O 2.02, O 2.10, O 2.22, O 2.40, O 2.40", "guest's_Bader_charge_e": 2.11, "cell's_moment_μB": 1.0, "guest's_Hirshfeld_moment_μB": 0.06, "highest_filled_level": {"over_the_film's_valence_edge_eV": 3.71, "share_on_the_guest": 0.05}, "lowest_empty_level": {"over_the_film's_valence_edge_eV": 5.4, "share_on_the_guest": 0.23}, "atoms_within_3.6_Å_of_the_guest_xyz": "O 0.60 -0.66 -1.69; O -1.94 -0.17 -0.53; O -0.10 -1.75 1.16; O 1.81 -0.27 1.26; O 1.70 1.66 -0.33; O -0.50 2.30 0.50; P 1.22 -1.52 1.85; O -0.64 -2.80 -1.29; Si 0.96 3.00 0.20; P 0.44 -2.10 -2.34; P -3.01 -0.48 -1.56; O -2.61 1.72 1.76"}, "cell 2": {"from_its_crystal_eV": -1.42, "film's_bonds_changed": {"broken": {"P–O": 2}}, "neighbours_Å": "O 1.92, O 1.93, O 1.94, O 2.67, O 2.68, O 2.71", "guest's_Bader_charge_e": 2.07, "cell's_moment_μB": 1.0, "guest's_Hirshfeld_moment_μB": 0.05, "highest_filled_level": {"over_the_film's_valence_edge_eV": 3.78, "share_on_the_guest": 0.04}, "lowest_empty_level": {"over_the_film's_valence_edge_eV": 5.52, "share_on_the_guest": 0.21}, "atoms_within_3.6_Å_of_the_guest_xyz": "O 0.83 -0.92 1.46; O -1.43 1.07 0.74; O -1.09 -1.41 -0.77; O 1.72 0.48 -1.99; O 1.67 1.93 0.82; O 1.36 -1.94 -1.31; Si -0.21 -2.31 -1.72; Si 1.19 -0.36 2.89; P -2.78 0.83 1.54; Si 2.47 -1.00 -1.99; O 0.58 1.16 3.11; O -2.79 -0.82 1.72; Si 1.13 2.43 2.32"}, "cell 3": {"from_its_crystal_eV": -2.07, "film's_bonds_changed": {"broken": {"P–O": 2}}, "neighbours_Å": "O 1.90, O 1.91, O 2.07, O 2.15, O 2.47", "guest's_Bader_charge_e": 2.12, "cell's_moment_μB": 1.0, "guest's_Hirshfeld_moment_μB": 0.03, "highest_filled_level": {"over_the_film's_valence_edge_eV": 3.17, "share_on_the_guest": 0.01}, "lowest_empty_level": {"over_the_film's_valence_edge_eV": 5.07, "share_on_the_guest": 0.07}, "atoms_within_3.6_Å_of_the_guest_xyz": "O -1.90 0.09 0.11; O 0.08 -1.02 -1.61; O 0.92 1.35 1.27; O 0.38 -0.98 1.87; O 0.49 1.97 -1.40; P 0.77 0.62 2.64; Si -2.77 0.88 -0.95; O 2.82 0.98 -0.95; O -1.88 1.34 -2.24; Si 2.07 2.40 -1.20; Si -0.57 -1.75 -2.86; O 2.86 -1.63 -1.16; Si -0.75 2.47 -2.36"}}}, "+1": {"mean_from_its_crystal_eV": {"r²SCAN": -3.21, "r²SCAN+rVV10": -3.36, "PBEsol": -3.02}, "mean_from_the_free_atom_eV": {"r²SCAN": -7.22, "r²SCAN+rVV10": -7.55, "PBEsol": -7.55, "HSE06": -7.01, "DD-PBE0": -7.1}, "r²SCAN_lowest_sites": {"cell 1": {"from_its_crystal_eV": -3.39, "charge_correction_in_that_eV": 0.44, "film's_bonds_changed": {"broken": {"P–O": 1}}, "neighbours_Å": "O 1.93, O 2.07, O 2.13, O 2.15, O 2.35, O 2.36", "guest's_Bader_charge_e": 2.13, "cell's_moment_μB": 0, "highest_filled_level": {"over_the_film's_valence_edge_eV": 0.24, "share_on_the_guest": 0.03}, "lowest_empty_level": {"over_the_film's_valence_edge_eV": 4.48, "share_on_the_guest": 0.77}, "atoms_within_3.6_Å_of_the_guest_xyz": "O 0.57 -0.89 -1.62; O -0.22 -1.72 1.13; O -1.96 -0.17 -0.83; O 1.74 -0.32 1.21; O 1.68 1.59 -0.35; O -0.54 2.24 0.49; P 1.15 -1.58 1.79; Si 0.92 2.95 0.18; P 0.18 -2.22 -2.33; P -2.55 -1.06 -1.88; O -0.04 -3.24 -1.09; Si -2.12 2.77 0.73; O -2.69 1.62 1.69; Si 3.06 1.37 -1.24; O -1.53 -2.00 -2.57"}, "cell 2": {"from_its_crystal_eV": -3.18, "charge_correction_in_that_eV": 0.45, "film's_bonds_changed": {"broken": {"Si–O": 2, "P–O": 1}, "made": {"Si–O": 2}}, "neighbours_Å": "O 1.86, O 1.92, O 2.07, O 2.45, O 2.62", "guest's_Bader_charge_e": 2.13, "cell's_moment_μB": 0, "lowest_empty_level": {"over_the_film's_valence_edge_eV": 4.65, "share_on_the_guest": 0.77}, "atoms_within_3.6_Å_of_the_guest_xyz": "O -1.73 0.13 0.68; O 0.70 1.33 1.20; O 0.33 -1.80 0.96; O -1.20 -0.04 -2.13; O 1.13 0.76 -2.24; Si -2.60 1.11 1.59; Si 0.92 1.42 2.79; Si -0.22 0.73 -3.21; O -0.67 3.38 -0.58; P 0.27 -2.83 2.05"}, "cell 3": {"from_its_crystal_eV": -3.06, "charge_correction_in_that_eV": 0.4, "film's_bonds_changed": {"broken": {"Si–O": 2, "P–O": 1}, "made": {"Si–O": 2}}, "neighbours_Å": "O 1.91, O 1.94, O 1.94, O 2.40, O 2.46", "guest's_Bader_charge_e": 2.12, "cell's_moment_μB": 0, "highest_filled_level": {"over_the_film's_valence_edge_eV": 1.05, "share_on_the_guest": 0.03}, "atoms_within_3.6_Å_of_the_guest_xyz": "O 0.49 -1.72 -0.67; O -1.72 0.04 0.89; O 1.30 0.33 1.41; O 0.54 2.21 -0.75; O -0.94 0.76 -2.14; Si -0.21 2.23 -2.22; P 2.81 -0.06 1.51; O -2.29 -1.44 -1.84; Si -2.32 -0.34 2.31; O 3.31 0.24 -0.09; Si -2.33 0.01 -2.53; Si 0.77 -2.95 -1.62; O 2.72 -1.69 1.36"}}}, "+2": {"mean_from_its_crystal_eV": {"r²SCAN": -0.87, "r²SCAN+rVV10": -1.08, "PBEsol": -0.53}, "mean_from_the_free_atom_eV": {"r²SCAN": -4.88, "r²SCAN+rVV10": -5.27, "PBEsol": -5.07, "HSE06": -5.05, "DD-PBE0": -5.76}, "r²SCAN_lowest_sites": {"cell 1": {"from_its_crystal_eV": -0.77, "charge_correction_in_that_eV": 1.59, "film's_bonds_changed": {"broken": {"P–O": 1}}, "neighbours_Å": "O 2.05, O 2.06, O 2.09, O 2.15, O 2.26, O 2.29", "guest's_Bader_charge_e": 2.16, "cell's_moment_μB": 1.0, "guest's_Hirshfeld_moment_μB": 0.03, "lowest_empty_level": {"over_the_film's_valence_edge_eV": 0.76, "share_on_the_guest": 0.05}, "atoms_within_3.6_Å_of_the_guest_xyz": "O 0.57 -1.05 -1.67; O -0.26 -1.75 1.06; O 1.67 -0.35 1.21; O -1.95 -0.23 -0.87; O 1.60 1.56 -0.35; O -0.63 2.15 0.48; P 1.07 -1.61 1.79; Si 0.83 2.90 0.21; P -0.05 -2.33 -2.17; P -2.64 -1.09 -1.88; Si 2.99 1.37 -1.23; Si -2.21 2.71 0.75"}, "cell 2": {"from_its_crystal_eV": -0.55, "charge_correction_in_that_eV": 1.6, "film's_bonds_changed": {"broken": {"Si–O": 1}, "made": {"Si–O": 1}}, "neighbours_Å": "O 2.10, O 2.12, O 2.23, O 2.34", "guest's_Bader_charge_e": 1.68, "cell's_moment_μB": 1.0, "guest's_Hirshfeld_moment_μB": 0.85, "highest_filled_level": {"over_the_film's_valence_edge_eV": 2.28, "share_on_the_guest": 0.81}, "lowest_empty_level": {"over_the_film's_valence_edge_eV": 3.62, "share_on_the_guest": 0.7}, "atoms_within_3.6_Å_of_the_guest_xyz": "O -1.04 -0.12 1.82; O 1.09 1.40 -1.16; O 1.88 -1.14 -0.35; O -0.14 -1.64 -1.66; Si 1.46 -1.98 -1.74; P 0.91 2.88 -1.24; O -0.61 3.17 -1.01; P -1.27 -0.78 3.15; Si 3.46 -0.71 0.02; O -2.81 1.79 -1.26"}, "cell 3": {"from_its_crystal_eV": -1.3, "charge_correction_in_that_eV": 1.6, "film's_bonds_changed": {"broken": {"Si–O": 1}, "made": {"Si–O": 1}}, "neighbours_Å": "O 2.07, O 2.20, O 2.32, O 2.42, O 2.43", "guest's_Bader_charge_e": 1.69, "cell's_moment_μB": 1.0, "guest's_Hirshfeld_moment_μB": 0.86, "highest_filled_level": {"over_the_film's_valence_edge_eV": 2.93, "share_on_the_guest": 0.83}, "atoms_within_3.6_Å_of_the_guest_xyz": "O -1.07 -0.16 1.77; O 1.77 0.06 1.30; O 1.55 0.81 -1.53; O -0.23 2.40 0.25; O -0.45 -0.52 -2.33; Si 0.67 0.58 -2.92; O -1.38 -2.83 0.23; P -1.04 -1.14 2.89; P 2.72 1.18 1.50; O 1.27 -3.19 0.09; O -2.82 2.06 -0.22; Si 3.19 0.70 -1.27; O 0.34 -1.84 3.02; Si -1.75 3.06 0.44; Si 1.04 3.35 0.69"}}}, "+3": {"mean_from_its_crystal_eV": {"r²SCAN": 0.1, "r²SCAN+rVV10": -0.16, "PBEsol": 0.18}, "mean_from_the_free_atom_eV": {"r²SCAN": -3.91, "r²SCAN+rVV10": -4.36, "PBEsol": -4.35, "HSE06": -4.35, "DD-PBE0": -5.27}, "r²SCAN_lowest_sites": {"cell 1": {"from_its_crystal_eV": 0.33, "charge_correction_in_that_eV": 3.52, "film's_bonds_changed": {"broken": {"Si–O": 1}, "made": {"Si–O": 1}}, "neighbours_Å": "O 1.88, O 2.04, O 2.42, O 2.43, O 2.48, O 2.50", "guest's_Bader_charge_e": 2.2, "cell's_moment_μB": 0, "lowest_empty_level": {"over_the_film's_valence_edge_eV": 1.32, "share_on_the_guest": 0.84}, "atoms_within_3.6_Å_of_the_guest_xyz": "O -1.64 0.26 0.88; O 0.28 1.73 -1.05; O 1.70 0.82 1.53; O 2.24 -0.93 -0.11; O -0.57 -2.34 0.61; O -1.00 -1.55 -1.69; Si 3.01 -0.13 1.13; Si -1.28 -2.91 -0.77; Si -2.90 1.31 0.79; O 0.28 -1.81 2.99; O 0.05 2.47 2.55; P 0.38 2.91 -2.00; Si -0.79 -2.68 2.20"}, "cell 2": {"from_its_crystal_eV": 0.18, "charge_correction_in_that_eV": 3.25, "film's_bonds_changed": {"broken": {"Si–O": 2}, "made": {"Si–O": 2}}, "neighbours_Å": "O 1.91, O 2.03, O 2.04, O 2.10", "guest's_Bader_charge_e": 2.16, "cell's_moment_μB": 0, "lowest_empty_level": {"over_the_film's_valence_edge_eV": 2.12, "share_on_the_guest": 0.78}, "atoms_within_3.6_Å_of_the_guest_xyz": "O -0.19 -1.38 -1.32; O 0.99 1.48 -0.97; O -0.97 -0.01 1.80; O 1.85 -0.99 -0.08; Si 1.34 -1.86 -1.49; P 0.77 2.97 -1.05; O -0.76 3.19 -0.85; P -1.34 -0.59 3.14; Si 3.43 -0.56 0.27"}, "cell 3": {"from_its_crystal_eV": -0.21, "charge_correction_in_that_eV": 3.59, "film's_bonds_changed": {"broken": {"Si–O": 1}, "made": {"Si–O": 1}}, "neighbours_Å": "O 2.00, O 2.03, O 2.27, O 2.33, O 2.41, O 2.44", "guest's_Bader_charge_e": 2.22, "cell's_moment_μB": 0, "lowest_empty_level": {"over_the_film's_valence_edge_eV": 0.94, "share_on_the_guest": 0.83}, "atoms_within_3.6_Å_of_the_guest_xyz": "O 1.48 0.69 1.17; O -1.16 0.51 1.58; O 0.86 -2.10 0.02; O 1.05 1.49 -1.44; O -1.63 -1.77 0.10; O -0.88 0.20 -2.27; Si -0.54 -3.03 0.10; P -1.33 -0.36 2.82; Si 0.18 1.36 -2.87; O 0.01 -1.09 3.06; P 2.28 1.96 1.41; O 3.11 -0.05 -1.18; Si 2.73 1.49 -1.32; O -0.80 3.40 0.10"}}}}, "doubts": ["Some of these results are doubtful; see the notes after them."], "notes_on_the_results": {"doubts": ["At charge +2, the cells' sites rank quite differently in DD-PBE0 than in r²SCAN, so the mean there is probably too high, and its levels unsure."]}, "run_times": ["the guest's starting places, by geometry alone, 3 runs: 7 to 8 s each on 4 vCPUs (AMD EPYC 9755).", "relaxations with a learned potential, and not DFT, 24 runs (111 atoms): 3 to 29 s each on one shared H100.", "relaxations at each charge, in r²SCAN at the searches' cutoff, in our DFT code, 3 runs (111 atoms): 113 to 162 s each on one H100.", "relaxations at each charge, in r²SCAN at the searches' cutoff, in our DFT code, 6 runs (111 atoms): 61 to 609 s each on 4 vCPUs (AMD EPYC, AMD EPYC 9755).", "single points in r²SCAN, then r²SCAN+rVV10, then PBEsol, with the search for lower states, in our DFT code, 15 runs (110 to 111 atoms): 50 to 338 s each on 8 vCPUs (AMD EPYC, AMD EPYC 9755).", "single points in HSE06, then DD-PBE0, with the search for lower states, in our DFT code, 3 runs (110 atoms): 14 to 17 s each on one H200.", "relaxations of the film with the guest taken out, in r²SCAN at the searches' cutoff, in our DFT code, 4 runs (110 atoms): 212 to 580 s each on 4 vCPUs (AMD EPYC 9755).", "single points in r²SCAN, with the search for lower states, in our DFT code, 4 runs (110 atoms): 144 to 229 s each on 8 vCPUs (AMD EPYC 9755).", "single points in HSE06, then DD-PBE0, with the search for lower states, in our DFT code, 12 runs (111 atoms): 15 to 42 s each on one H100.", "the free atom in r²SCAN, in our DFT code (1 atoms): 70 s on 8 vCPUs (AMD EPYC).", "the free atom in r²SCAN+rVV10, in our DFT code (1 atoms): 98 s on 8 vCPUs (AMD EPYC).", "the free atom in PBEsol, in our DFT code (1 atoms): 54 s on 8 vCPUs (AMD EPYC).", "the free atom in HSE06, in our DFT code (1 atoms): 101 s on 8 vCPUs (AMD EPYC).", "the free atom in DD-PBE0, in our DFT code (1 atoms): 229 s on 8 vCPUs (AMD EPYC 9755).", "the guest's own crystal, relaxed in r²SCAN, in our DFT code (2 atoms): 36 s on 8 vCPUs (AMD EPYC).", "the guest's own crystal, relaxed in r²SCAN+rVV10, in our DFT code (2 atoms): 35 s on 8 vCPUs (AMD EPYC).", "the guest's own crystal, relaxed in PBEsol, in our DFT code (2 atoms): 18 s on 8 vCPUs (AMD EPYC)."]}